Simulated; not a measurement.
{"formula": "K2BaCr2O8", "space_group": "R-3m", "property": "electric field gradients and quadrupole couplings", "method": {"name": "r²SCAN", "program": "dft", "known_error": "In our tests on 74 crystals, 83 quadrupole couplings of various elements lay typically 10% from the measured ones, and within 25% four times in five, though small ones can be far off."}, "notes": ["The gradients are for atoms at rest. Vzz is the tensor's principal value of largest size. A coupling is the size of eQVzz/h, for the isotope's tabulated quadrupole moment Q (Stone, IAEA, INDC(NDS)-0833, 2021). A site's number counts its element's sites in the structure's order.", "The remaining notes are on the crystal's structure and ground state.", "In a chromate or an alkali metal's vanadate, the gap in r²SCAN can be too wide, as four were by 15 to 23% in our tests."], "structure": {"cell": {"a": 5.698, "c": 21.536}, "sites": [["K", "6c", 0, 0, 0.2011], ["Ba", "3a", 0, 0, 0], ["Cr", "6c", 0, 0, 0.4062], ["O", "6c", 0, 0, 0.33], ["O", "18h", 0.157, 0.843, 0.5688]], "relaxed_in": "r²SCAN", "starting_structure": "a calculated one from the Materials Cloud three-dimensional crystals database, as copied in the data set Massive Atomic Diversity"}, "values": {"sites": {"K": {"Vzz_1e21_V_per_m2": -0.99, "asymmetry": 0.0, "Vzz_axis": "along c (towards a neighbouring O)", "isotope": "39K", "quadrupole_coupling_size_MHz": 1.45, "highest_NQR_line_MHz": 0.723}, "Ba": {"Vzz_1e21_V_per_m2": -19.8, "asymmetry": 0.0, "isotope": "137Ba", "quadrupole_coupling_size_MHz": 113, "highest_NQR_line_MHz": 56.6}, "Cr": {"Vzz_1e21_V_per_m2": 0.37, "asymmetry": 0.0, "isotope": "53Cr", "quadrupole_coupling_size_MHz": 1.36, "highest_NQR_line_MHz": 0.678}, "O1": {"Vzz_1e21_V_per_m2": 2.56, "asymmetry": 0.0, "isotope": "17O", "quadrupole_coupling_size_MHz": 1.59, "highest_NQR_line_MHz": 0.476}, "O2": {"Vzz_1e21_V_per_m2": 3.17, "asymmetry": 0.12, "isotope": "17O", "quadrupole_coupling_size_MHz": 1.96, "highest_NQR_line_MHz": 0.587}}}, "ground_state": {"method": "r²SCAN", "program": "dft", "energy_above_hull_meV_per_atom": 0, "magnetic_order": "none"}, "run_times": {"this_property": ["r²SCAN single point with electric field gradients (13 atoms, 196 k-points): 12 s on 4 vCPUs (AMD EPYC)."]}}